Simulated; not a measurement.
{"subject": "Diffusion of one In adatom on bare TiC(100)", "series": ["Adatoms on bare TiC(100), in which the adatom changes", "In adatoms on bare faces of compounds and semiconductors, in which the substrate changes"], "substrate": "The cell has Ti₃₆C₃₆ and one adatom, in 9.17 × 9.17 Å at 90°, and is 22.0 Å high. The slab was cut from the bulk crystal, with 4 atomic layers. The lowest 2 are held at the bulk's places. Its lattice constants are r²SCAN+rVV10's. The clean slab was relaxed in each semilocal method, also from one random shake, which found nothing lower by over 0.02 eV.", "method": {"r²SCAN+rVV10": "Plane-wave PAW in the DFT code, with a cutoff of 450 eV (the middle of a smooth one), 4 × 4 k-points shifted off Γ, Gaussian smearing of 0.15 eV extrapolated to zero, and a dipole correction. Sites and saddles were run without spin, unless a test of each found a lower magnetic state. Each site and saddle is converged to 0.03 eV/Å on DFT's own forces, and each saddle's DFT curvature along its path is negative or nearly zero, unless a doubt says otherwise. Forces had an SCF tolerance of 1e-6 eV an atom, which is looser than the default. Each energy had the default, and the program's search for lower electronic states.", "rev-vdW-DF2": "Converged in the same way in the same cell, with a cutoff of 420 eV. Its points began at r²SCAN+rVV10's, and it had no search of its own for other sites or paths.", "RPBE": "Converged in the same way in the same cell, with a cutoff of 420 eV. Its points began at r²SCAN+rVV10's, and it had no search of its own for other sites or paths.", "search": "The learned potential PET-MAD-S v1.6.0 and then PET-OMAD-S v1.0.0, corrected to this case's 14 r²SCAN+rVV10 points, proposed the structures. From 6 unlike places it found 1 site and traced 1 path between sites. Exchange with the surface's atoms isn't covered. Every energy here is DFT's, but which sites a saddle joins, and the stability of each point in other directions, rest on that corrected potential.", "left_out": "The energies have no zero-point or thermal part, and no spin–orbit coupling. The cell is neutral, and the surface has no defects but those named."}, "known_errors": ["Against 87 measured barriers on flat faces, mostly of metals, r²SCAN+rVV10's median error is 26% (0.08 eV), more often too high than too low, which misses our mark of 20%. Between cases that share an adatom or a substrate and differ by over 0.1 eV, it has the right order in 169 of 186 pairs, with a mean error of 47% of the mean difference. The measurements have errors too, and those of different laboratories sometimes differ severalfold. Only 9 of them aren't on metals (Ge(001), Si(001), TiO2(110), graphene), and there the median error is 31% (0.09 eV), or 26% in PBEsol.", "Against 26 measured adsorption energies of metal atoms, nearly all on metals, r²SCAN+rVV10's median error is 26% (0.53 eV; always guessing the measured median gives 15%), and it binds too strongly in 21. That misses our mark of 10%.", "A harder search from other starts, begun on another potential, was made for 19 random cases of this sort (4 slower ones, on the less symmetric faces above all, had not ended, and may do worse). It changed 1 of 18 barriers by over 0.03 eV (+0.12 eV), and 3 more had a value in only one of the searches. Rearranged structures are only met by chance, and it met one over 0.1 eV below the usual search's lowest in 4 of those cases. In one its lowest site was 0.1 eV (3%) lower.", "Thicker or wider slabs of this sort weren't tried with an adatom."], "meanings": "An adsorption energy is from the clean slab and the free atom, and is negative where the atom binds. A barrier for hopping is the highest saddle on the lowest route that was found from the adatom's lowest site to a copy of it, less that site's energy. A structure counts as rearranged, and not as a site, if an atom of the slab has left its place, or if the adatom lies over 2 Å below where it would touch the slab from above (by covalent radii).", "energies_eV": {"barrier for hopping, in the easiest direction": {"r²SCAN+rVV10": 0.182, "rev-vdW-DF2": 0.139, "RPBE": 0.147}, "adsorption energy": {"r²SCAN+rVV10": -2.315, "rev-vdW-DF2": -2.236, "RPBE": -1.686}}, "agreement_between_methods": ["The barrier for hopping spans 0.043 eV among these 3 methods, or 28% of their mean size.", "The adsorption energy spans 0.629 eV among these 3 methods, or 30% of their mean size.", "They agree on the sign of each energy that more than one of them gives."], "rates_per_second": {"about": "At 25, 100, 250 and 400 °C, for crossing one copy of that saddle from the site that its barrier counts from, by transition-state theory with no tunnelling or recrossing. Every method takes r²SCAN+rVV10's prefactors, which treat the adatom alone, on a held slab, as a quantum harmonic oscillator. The prefactors haven't been checked against measurements, and an error of 0.1 eV in a barrier changes a rate 49-fold at 25 °C and 5.6-fold at 400 °C.", "hopping, in the easiest direction": {"prefactor": "6.2e11, 6.2e11, 6.2e11, 6.2e11 (from vibrations of 0.8, 0.8 and 3.7 THz at the site, and 1.4 and 3.1 THz across the saddle)", "note": "The barrier is under 3 kT from 400 °C in rev-vdW-DF2 and RPBE. The motion is then no longer by separate hops, and the rate is only a scale.", "r²SCAN+rVV10": "5.2e8, 2.2e9, 1.1e10, 2.7e10", "rev-vdW-DF2": "2.8e9, 8.3e9, 2.9e10, 5.7e10", "RPBE": "2.0e9, 6.4e9, 2.4e10, 4.9e10", "fastest_over_slowest": "5.3, 3.8, 2.6, 2.1"}}, "routes_in_r²SCAN+rVV10": {"barrier for hopping, in the easiest direction": "Routes of this height span the whole plane. On the corrected potential one of them has 1 move, of 3.1 Å, and advances by (3.1, 0.0) Å."}, "sites_and_saddles_in_r²SCAN+rVV10": {"lowest site": {"nearest_neighbours_A": "1 C at 2.33, 2 Ti at 3.34, 2 Ti at 3.35", "height_over_the_clean_slab's_outermost_atom_A": 2.42, "most_displaced_atom_of_the_slab": "C, by 0.09 Å", "adatom's_Bader_charge_e": 0.45, "adatom's_Hirshfeld_moment_muB": 0.0, "change_in_the_work_function_eV": -0.35, "atoms_around_the_adatom_A": "In 0.00 0.00 0.00; C 0.00 0.00 -2.33; Ti -1.54 -1.54 -2.53; Ti 1.54 -1.54 -2.53; Ti -1.54 1.55 -2.53; Ti 1.54 1.55 -2.53; C 0.00 -3.06 -2.41; C 3.06 0.00 -2.41; C -3.06 0.00 -2.41; C 0.00 3.07 -2.41"}, "saddle of the hop": {"energy_over_the_lowest_site_eV": 0.182, "nearest_neighbours_A": "1 C at 2.74, 1 C at 2.75, 2 Ti at 2.97", "height_over_the_clean_slab's_outermost_atom_A": 2.37, "most_displaced_atom_of_the_slab": "C, by 0.09 Å", "adatom's_Bader_charge_e": 0.46, "adatom's_Hirshfeld_moment_muB": 0.0, "change_in_the_work_function_eV": -0.5, "adatom's_rough_share_of_the_motion_along_the_path": 0.98, "atoms_around_the_adatom_A": "In 0.00 0.00 0.00; C -1.51 0.00 -2.29; C 1.53 0.00 -2.29; Ti 0.01 1.56 -2.53; Ti 0.01 -1.56 -2.53; C -1.52 3.06 -2.38; C -1.52 -3.06 -2.38; C 1.53 3.06 -2.38; C 1.53 -3.06 -2.38"}}, "clean_surface": {"work_function_eV": {"r²SCAN+rVV10": 4.51, "rev-vdW-DF2": 4.66, "RPBE": 4.27}, "top_layer's_d_band_centre_from_the_Fermi_level_eV": {"r²SCAN+rVV10": {"Ti": 1.91}}}, "free_atom": {"moment_muB": {"r²SCAN+rVV10": 1.0, "rev-vdW-DF2": 1.0, "RPBE": 1.0}}, "run_times": ["r²SCAN+rVV10 relaxation of a clean slab (72 atoms): 227 s on 16 vCPUs (AMD EPYC).", "search for sites and paths on the learned potential PET-MAD-S v1.6.0 (73 atoms): 59 s on 8 vCPUs (AMD EPYC).", "r²SCAN+rVV10 single points that steer the search in the DFT code, 2 runs (73 atoms): 11 to 17 s each on one H100.", "search for sites and paths on the learned potential PET-OMAD-S v1.0.0, corrected to the DFT points so far, 2 runs (73 atoms): 153 to 166 s each on 8 vCPUs (AMD EPYC, Intel Xeon).", "r²SCAN+rVV10 points that settle a minimum, and its search for lower states, in the DFT code (73 atoms): 54 s on one H100.", "r²SCAN+rVV10 points that settle a saddle, and its search for lower states, in the DFT code (73 atoms): 42 s on one H100.", "r²SCAN+rVV10 single point of a clean slab, with the search for lower states, in the DFT code (72 atoms): 916 s on 16 vCPUs (Intel Xeon).", "r²SCAN+rVV10 states of a free atom in the DFT code (1 atoms): 169 s on 8 vCPUs (AMD EPYC).", "r²SCAN+rVV10 single points for the adatom's vibrations in the DFT code, 2 runs (73 atoms): 24 s each on one H100.", "rev-vdW-DF2 relaxation of a clean slab, 2 runs (72 atoms): 14 to 147 s each on 16 vCPUs (AMD EPYC).", "rev-vdW-DF2 single point of a clean slab, with the search for lower states, in the DFT code (72 atoms): 226 s on 16 vCPUs (Intel Xeon).", "rev-vdW-DF2 states of a free atom in the DFT code (1 atoms): 131 s on 8 vCPUs (AMD EPYC).", "rev-vdW-DF2 points that settle a minimum, and its search for lower states, in the DFT code (73 atoms): 28 s on one H100.", "rev-vdW-DF2 points that settle a saddle, and its search for lower states, in the DFT code (73 atoms): 31 s on one H100.", "RPBE relaxation of a clean slab, 2 runs (72 atoms): 15 to 129 s each on 16 vCPUs (AMD EPYC).", "RPBE single point of a clean slab, with the search for lower states, in the DFT code (72 atoms): 181 s on 16 vCPUs (Intel Xeon).", "RPBE states of a free atom in the DFT code (1 atoms): 86 s on 8 vCPUs (AMD EPYC).", "RPBE points that settle a minimum, and its search for lower states, in the DFT code (73 atoms): 35 s on one H100.", "RPBE points that settle a saddle, and its search for lower states, in the DFT code (73 atoms): 31 s on one H100."]}